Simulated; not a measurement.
{"formula": "YZrAu2", "space_group": "Amm2", "property": "optical response and colour of a metal", "method": {"name": "r²SCAN", "program": "dft", "known_error": "In our tests on 21 metals, its reflectance near 633 nm missed the measured one by 4 percentage points in the median, but by 19 to 28 in copper, TiN and AuAl₂, and in an earlier test by 38 in VN."}, "notes": ["The spectrum is that of independent particles, without local fields or spin–orbit coupling. The free electrons' damping isn't calculated, but taken as 0.1 eV. The transitions between bands are smeared by 0.1 eV, and their lifetimes, which would smooth peaks and dips, are left out.", "A reflectance is a flat surface's at normal incidence, and the colour is that of its mirror reflection in daylight. They and ε are means over polarisations. The film is free-standing and has that mean ε, and the sunlight is AM1.5G. The sphere is far smaller than the wavelength, and a value for a range is a mean over photon energy.", "r²SCAN puts the filled d bands of Au too high, so any transitions from them begin too low, in a true metal by some tenths of an eV.", "The lowest plasmon is taken as the first energy at which ε₁ rises through zero with an ε₂ under 2, or under 5 if that zero is sharp. The strongest peak of energy loss can lie far higher. Over 8 eV ε₁ often grazes zero, so the plasmon can be many eV wide, and another zero could have counted. Its energy hasn't been tested against measurement."], "values": {"unscreened_plasma_energy_of_free_electrons_eV": 3.28, "least_unscreened_plasma_energy_over_polarisations_eV": 2.09, "polarisation_of_plasmon_and_onset": "along b", "lowest_plasmon_eV": 13.23, "interband_onset_eV": null, "reflectance_percent": {"450 nm": 44, "550 nm": 54, "633 nm": 55, "650 nm": 55}, "permittivity_at_633_nm": {"ε1": -3.1, "ε2": 17}, "interband_ε2": {"0.5 eV": 65, "0.75 eV": 49, "1 eV": 36, "1.25 eV": 28, "1.5 eV": 23, "2 eV": 16, "3 eV": 7.7, "5 eV": 7.4}, "plasmonic_quality_−ε1/ε2_at_633_nm": 0.18, "colour_CIELAB": {"L*": 78, "a*": -4, "b*": 9, "C*": 10}, "sunlight_absorbed_by_an_opaque_piece_percent": 43, "daylight_through_a_10_nm_film_percent": 30, "width_of_hyperbolic_range_eV": 0.0, "absorption_of_a_small_sphere_in_water_um2_per_um3": {"400 to 700 nm": 23, "700 to 1350 nm": 5.6}, "mean_interband_ε2_from_800_to_2500_nm": 39}, "structure": {"cell": {"a": 4.5, "b": 3.612, "c": 10.808}, "sites": [["Y", "2a", 0, 0, 0], ["Zr", "2b", 0.5, 0, 0.2809], ["Au", "2a", 0, 0, 0.7319], ["Au", "2b", 0.5, 0, 0.5554]], "relaxed_in": "r²SCAN", "starting_structure": "a calculated one from the Alexandria database"}, "ground_state": {"method": "r²SCAN", "program": "dft", "energy_above_hull_meV_per_atom": 50, "magnetic_order": "none"}, "notes_on_the_results": {"notes": ["The free electrons' plasma energy is 3.28 eV (2.9 along a, 4.4 along b and 2.1 along c). The plasmon is given for light polarised along b, where the crystal conducts best. That polarisation's ε₁ first rises through zero at 3.40 eV, but with an ε₂ of 6.0 that is too damped to count as a plasmon. The lowest zero that is sharp, or has little loss, is the plasmon at 13.23 eV.", "Up to 8 eV, the mean ε₂ of the transitions between bands has local peaks of 70 at 0.6 eV and 8.9 at 6.4 eV. For light polarised along b, the ε₂ of the transitions between bands is already over 1 at 0.3 eV, the lowest energy that is looked at, so no onset is given. A clear window, in which it stays under 1 just above the plasmon, is looked for only where the plasmon lies under 5 eV.", "At 633 nm, depending on the polarisation, it reflects 51% along a, 57% along b and 56% along c, a contrast of 6 points.", "The absorption of a small sphere of it in water has no strong, clear peak between 0.5 and 5 eV, but rises to 48 μm² per μm³ by 5 eV. The sphere's plasmon needs ε₁ near −3.5 and a small ε₂.", "From 2.61 eV to 3.60 eV, ε₁ is negative for one polarisation and positive for another, and that is the widest of several such stretches. But to count as hyperbolic it has to be larger in size than ε₂ in both, and no such range is 0.05 eV wide. Within that stretch it comes nearest at 3.06 eV, where ε is 0.60 + 9.7i along a, −2.2 + 7.2i along b and 1.8 + 5.6i along c.", "The remaining notes are on the crystal's structure and ground state.", "The crystal's relaxation began in space group Pm with 4 atoms in the primitive cell, and ended within 0.03 Å of the higher symmetry of space group Amm2."]}, "run_times": {"this_property": ["r²SCAN single point with independent-particle optics (4 atoms, 648 k-points, 324-point k-mesh for the optics, 68 bands, k·p interpolation between the k-points): 44 s on 4 vCPUs (AMD EPYC)."]}}